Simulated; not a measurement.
{"formula": "CsMnInF6", "space_group": "Imma", "property": "band gap", "method": {"name": "HSE06, without phonons or spin–orbit coupling", "program": "dft", "known_error": "We have no test on such magnets, and in our tests on 44 magnetic insulators of 3d metals HSE06 missed the measured gap by 0.7 eV on average."}, "notes": ["HSE06's band edges were sought on its k-mesh, at points where the ground state's bands lie at or near their edges, and where its own levels pointed to a narrower gap. So a place that symmetry doesn't fix is usually taken from those bands, and is only rough.", "Excitations within a partly filled d shell can absorb light far below this gap.", "HSE06 with spin–orbit coupling isn't set up here for magnets.", "Spin–orbit coupling, which is left out, may change this gap.", "Coordinates of k are in the reciprocal axes of the conventional cell.", "The remaining notes are on the crystal's structure and ground state.", "r²SCAN+U can choose the wrong magnetic order, or give one to a crystal that really has none."], "values": {"band_gap_eV": 3.51, "gap_type": "indirect", "valence_top_at": "near k = (0.5, 0.25, 0.5)", "conduction_bottom_at": "Γ", "least_direct_gap_eV": 3.56, "least_direct_gap_at": "Γ", "band_gap_with_spin_orbit_eV": null, "sizes_of_the_largest_moments_within_atomic_spheres_μB": {"Mn": 4.21}}, "structure": {"cell": {"a": 7.615, "b": 7.856, "c": 11.029}, "sites": [["Cs", "4e", 0, 0.25, 0.5964], ["Mn", "4c", 0.25, 0.25, 0.25], ["In", "4a", 0, 0, 0], ["F", "4e", 0, 0.25, 0.3197], ["F", "4e", 0, 0.25, 0.9302], ["F", "16j", 0.1982, 0.0539, 0.1209]], "relaxed_in": "r²SCAN+U (U = 1.7 eV on Mn)", "starting_structure": "a calculated one from the Alexandria database"}, "ground_state": {"method": "r²SCAN+U", "program": "dft", "energy_above_hull_meV_per_atom": 0, "band_gap_eV": 2.47, "magnetic_order": "antiferromagnetic"}, "run_times": {"this_property": ["HSE06 single point with band energies (18 atoms, 3×3×3 k-mesh, bands at 6 k-points, spin-polarised): 62 s on 16 vCPUs (Intel Xeon)."]}}